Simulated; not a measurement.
{"formula": "CuNi3Se4", "space_group": "P-4m2", "property": "plasma frequency and Fermi velocity", "method": {"name": "r²SCAN", "program": "The DFT code and BoltzTraP2 26.3.1", "known_error": "In our tests on 28 metals, its plasma frequencies missed the measured ones by 13% in the median and were mostly too high, most of all in the magnets Fe and FeSn, at 1.7 and 2.6 times the measured."}, "notes": ["BoltzTraP2 interpolated the bands from 456 irreducible k-points. The sums over the Fermi surface are at 300 K, without spin–orbit coupling. The plasma frequency is Drude's, unscreened. All electrons are taken to have one mean free path λ, which isn't calculated. Correlations that make electrons heavier are left out.", "These are the figures of the magnetic order that is given, and can change much with that order.", "The remaining notes are on the crystal's structure and ground state.", "Without a U, r²SCAN can turn an insulating sulfide or selenide with moments into a metal, as r²SCAN did GaV₄S₈ in our tests, though most such metals had no gap in HSE06 either."], "caution": "The crystal's structure or ground state is in some doubt; see the notes after the results.", "values": {"plasma_frequency_eV": 3.22, "rms_fermi_velocity_1e5_m_per_s": 2.99, "resistivity_times_mean_free_path_1e-16_ohm_m2": 15.2, "lowest_plasma_frequency_eV": 2.22, "highest_plasma_frequency_eV": 3.61, "resistivity_times_mean_free_path_along_best_axis_1e-16_ohm_m2": 12.3, "resistivity_times_mean_free_path_along_worst_axis_1e-16_ohm_m2": 28.7}, "structure": {"cell": {"a": 3.775, "c": 10.706}, "sites": [["Cu", "1a", 0, 0, 0], ["Ni", "1d", 0, 0, 0.5], ["Ni", "2f", 0.5, 0.5, 0.2554], ["Se", "2g", 0, 0.5, 0.1331], ["Se", "2g", 0, 0.5, 0.6214]], "relaxed_in": "r²SCAN", "starting_structure": "a calculated one from the Alexandria database"}, "ground_state": {"method": "r²SCAN", "program": "dft", "energy_above_hull_meV_per_atom": 93, "magnetic_order": "antiferromagnetic"}, "notes_on_the_results": {"notes": ["The plasma frequency is 3.61 eV in the ab plane and 2.22 along c, with a root mean square of 3.22. On their own k-mesh, these sums have 0.84 states per eV and atom at the Fermi level.", "The resistivity times λ is 12.3 × 10⁻¹⁶ Ω m² in the ab plane and 28.7 along c, with a harmonic mean of 15.2.", "The remaining notes are on the crystal's structure and ground state.", "Only some starts reach its moments, and DFT often gives such a metal moments that the real one lacks, so this one's may not be real."]}, "run_times": {"this_property": ["r²SCAN single point with band energies, 8 runs (16 atoms, 400 k-points, spin-polarised): from 49 s (bands at 30 k-points) to 3.3 min (bands at 320 k-points) on 16 vCPUs (AMD EPYC), summing to 16 min.", "BoltzTraP2, band interpolation and Boltzmann transport, 4 runs (16 atoms, 24 bands): from 6 s (30 irreducible k-points) to 8 s (456 irreducible k-points) on 4 vCPUs (AMD EPYC), summing to 27 s.", "Together these used 4.3 vCPU-hours."]}}